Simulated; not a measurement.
{"formula": "Ca3Ir4Ge13", "space_group": "Pm-3n", "property": "shifts of the vibrations at Γ with pressure", "method": {"name": "harmonic modes at Γ, from force constants by perturbation theory in r²SCAN, in cells with 2% less and more volume, with the shape and atoms relaxed", "program": "The DFT code, with our own scripts for the modes and their slopes", "known_error": "In our only test on a metal, Sb, the slope was nearly twice the measured one, while in 14 insulators without moments, half of 62 measured slopes, all under 10 cm⁻¹ per GPa, were met within 0.4."}, "notes": ["A Grüneisen parameter is −d ln ν/d ln V, and a slope is that times the frequency over the bulk modulus, both at zero pressure and 0 K.", "A line whose frequency is imaginary or zero is given no shift.", "Under 50 cm⁻¹ neither a Grüneisen parameter nor a slope counts as a value, since a small error in the forces can change them much.", "In our tests, two codes' Grüneisen parameters differed by up to 0.15 for lines above 170 cm⁻¹, and mostly by up to 0.4 for those from 90 to 150, and none under 90 was compared. For a line near 90 cm⁻¹ that pressure softens fast, they were −5.9 and −4.4.", "A negative frequency is an imaginary one.", "The k-points can move a metal's low modes far: in our tests a denser mesh raised one by half in one metal, and made a large imaginary one real in another.", "The values leave out spin–orbit coupling."], "caution": "Some of these results are doubtful; see the notes after them.", "values": {"highest_mode_slope_cm-1_per_GPa": null, "highest_mode_gruneisen_parameter": null, "least_gruneisen_parameter_of_modes_from_50_cm-1": null, "modes": [{"frequency_cm-1": -74, "symmetry": "T2u", "allowed_in": "neither Raman nor infrared", "gruneisen_parameter": null, "slope_cm-1_per_GPa": null, "kinetic_energy_and_motion": "Ge 100%"}, {"frequency_cm-1": -52, "symmetry": "T1u", "allowed_in": "infrared", "gruneisen_parameter": null, "slope_cm-1_per_GPa": null, "kinetic_energy_and_motion": "Ge 100%"}, {"frequency_cm-1": 44, "symmetry": "Eg", "allowed_in": "Raman", "gruneisen_parameter": null, "slope_cm-1_per_GPa": null, "kinetic_energy_and_motion": "Ge 98%"}, {"frequency_cm-1": 58, "symmetry": "T2g", "allowed_in": "Raman", "gruneisen_parameter": null, "slope_cm-1_per_GPa": null, "kinetic_energy_and_motion": "Ir 62%, Ge 38%"}, {"frequency_cm-1": 61, "symmetry": "T1g", "allowed_in": "neither Raman nor infrared", "gruneisen_parameter": null, "slope_cm-1_per_GPa": null, "kinetic_energy_and_motion": "Ge 86%"}, {"frequency_cm-1": 71, "symmetry": "T2g", "allowed_in": "Raman", "gruneisen_parameter": null, "slope_cm-1_per_GPa": null, "kinetic_energy_and_motion": "Ge 95%"}, {"frequency_cm-1": 77, "symmetry": "Eg", "allowed_in": "Raman", "gruneisen_parameter": null, "slope_cm-1_per_GPa": null, "kinetic_energy_and_motion": "Ge 98%"}, {"frequency_cm-1": 87, "symmetry": "T2u", "allowed_in": "neither Raman nor infrared", "gruneisen_parameter": null, "slope_cm-1_per_GPa": null, "kinetic_energy_and_motion": "Ge 99%"}, {"frequency_cm-1": 96, "symmetry": "T1u", "allowed_in": "infrared", "gruneisen_parameter": null, "slope_cm-1_per_GPa": null, "kinetic_energy_and_motion": "Ge 91%; stretches Ge–Ge"}, {"frequency_cm-1": 100, "symmetry": "Eu", "allowed_in": "neither Raman nor infrared", "gruneisen_parameter": null, "slope_cm-1_per_GPa": null, "kinetic_energy_and_motion": "Ir 82%, Ge 18%"}, {"frequency_cm-1": 100, "symmetry": "T2u", "allowed_in": "neither Raman nor infrared", "gruneisen_parameter": null, "slope_cm-1_per_GPa": null, "kinetic_energy_and_motion": "Ge 51%, Ir 49%"}, {"frequency_cm-1": 108, "symmetry": "T1g", "allowed_in": "neither Raman nor infrared", "gruneisen_parameter": null, "slope_cm-1_per_GPa": null, "kinetic_energy_and_motion": "Ge 51%, Ir 47%"}, {"frequency_cm-1": 113, "symmetry": "A2u", "allowed_in": "neither Raman nor infrared", "gruneisen_parameter": null, "slope_cm-1_per_GPa": null, "kinetic_energy_and_motion": "Ir 77%, Ge 23%"}, {"frequency_cm-1": 115, "symmetry": "T1g", "allowed_in": "neither Raman nor infrared", "gruneisen_parameter": null, "slope_cm-1_per_GPa": null, "kinetic_energy_and_motion": "Ir 57%, Ge 42%"}, {"frequency_cm-1": 117, "symmetry": "A2g", "allowed_in": "neither Raman nor infrared", "gruneisen_parameter": null, "slope_cm-1_per_GPa": null, "kinetic_energy_and_motion": "Ge 89%"}, {"frequency_cm-1": 119, "symmetry": "T1u", "allowed_in": "infrared", "gruneisen_parameter": null, "slope_cm-1_per_GPa": null, "kinetic_energy_and_motion": "Ge 71%, Ir 17%"}, {"frequency_cm-1": 120, "symmetry": "A1g", "allowed_in": "Raman", "gruneisen_parameter": null, "slope_cm-1_per_GPa": null, "kinetic_energy_and_motion": "Ge 100%; stretches Ge–Ge"}, {"frequency_cm-1": 122, "symmetry": "T1u", "allowed_in": "infrared", "gruneisen_parameter": null, "slope_cm-1_per_GPa": null, "kinetic_energy_and_motion": "Ge 63%, Ir 37%; stretches Ge–Ge"}, {"frequency_cm-1": 123, "symmetry": "T2u", "allowed_in": "neither Raman nor infrared", "gruneisen_parameter": null, "slope_cm-1_per_GPa": null, "kinetic_energy_and_motion": "Ge 85%; stretches Ge–Ge"}, {"frequency_cm-1": 124, "symmetry": "Eg", "allowed_in": "Raman", "gruneisen_parameter": null, "slope_cm-1_per_GPa": null, "kinetic_energy_and_motion": "Ir 82%"}, {"frequency_cm-1": 133, "symmetry": "A2g", "allowed_in": "neither Raman nor infrared", "gruneisen_parameter": null, "slope_cm-1_per_GPa": null, "kinetic_energy_and_motion": "Ca 48%, Ge 34%, Ir 18%"}, {"frequency_cm-1": 135, "symmetry": "T2g", "allowed_in": "Raman", "gruneisen_parameter": null, "slope_cm-1_per_GPa": null, "kinetic_energy_and_motion": "Ge 80%"}, {"frequency_cm-1": 144, "symmetry": "T1u", "allowed_in": "infrared", "gruneisen_parameter": null, "slope_cm-1_per_GPa": null, "kinetic_energy_and_motion": "Ge 50%, Ir 42%; stretches Ge–Ge"}, {"frequency_cm-1": 146, "symmetry": "T1g", "allowed_in": "neither Raman nor infrared", "gruneisen_parameter": null, "slope_cm-1_per_GPa": null, "kinetic_energy_and_motion": "Ir 50%, Ge 46%; stretches Ir–Ge"}, {"frequency_cm-1": 149, "symmetry": "Eg", "allowed_in": "Raman", "gruneisen_parameter": null, "slope_cm-1_per_GPa": null, "kinetic_energy_and_motion": "Ca 76%, Ge 16%"}, {"frequency_cm-1": 152, "symmetry": "T2u", "allowed_in": "neither Raman nor infrared", "gruneisen_parameter": null, "slope_cm-1_per_GPa": null, "kinetic_energy_and_motion": "Ge 61%, Ir 28%"}, {"frequency_cm-1": 161, "symmetry": "T1u", "allowed_in": "infrared", "gruneisen_parameter": null, "slope_cm-1_per_GPa": null, "kinetic_energy_and_motion": "Ca 73%, Ir 19%"}, {"frequency_cm-1": 161, "symmetry": "A2g", "allowed_in": "neither Raman nor infrared", "gruneisen_parameter": null, "slope_cm-1_per_GPa": null, "kinetic_energy_and_motion": "Ir 67%, Ca 25%"}, {"frequency_cm-1": 177, "symmetry": "T1g", "allowed_in": "neither Raman nor infrared", "gruneisen_parameter": null, "slope_cm-1_per_GPa": null, "kinetic_energy_and_motion": "Ca 56%, Ge 42%; stretches Ir–Ge"}, {"frequency_cm-1": 182, "symmetry": "T2g", "allowed_in": "Raman", "gruneisen_parameter": null, "slope_cm-1_per_GPa": null, "kinetic_energy_and_motion": "Ca 72%, Ge 28%"}, {"frequency_cm-1": 190, "symmetry": "T2u", "allowed_in": "neither Raman nor infrared", "gruneisen_parameter": null, "slope_cm-1_per_GPa": null, "kinetic_energy_and_motion": "Ge 54%, Ca 35%"}, {"frequency_cm-1": 196, "symmetry": "T1u", "allowed_in": "infrared", "gruneisen_parameter": null, "slope_cm-1_per_GPa": null, "kinetic_energy_and_motion": "Ca 62%, Ge 27%"}, {"frequency_cm-1": 207, "symmetry": "Eu", "allowed_in": "neither Raman nor infrared", "gruneisen_parameter": null, "slope_cm-1_per_GPa": null, "kinetic_energy_and_motion": "Ge 100%; stretches Ir–Ge"}, {"frequency_cm-1": 209, "symmetry": "Eg", "allowed_in": "Raman", "gruneisen_parameter": null, "slope_cm-1_per_GPa": null, "kinetic_energy_and_motion": "Ge 90%; stretches Ge–Ge"}, {"frequency_cm-1": 210, "symmetry": "A1g", "allowed_in": "Raman", "gruneisen_parameter": null, "slope_cm-1_per_GPa": null, "kinetic_energy_and_motion": "Ge 100%; stretches Ge–Ge"}, {"frequency_cm-1": 216, "symmetry": "T2u", "allowed_in": "neither Raman nor infrared", "gruneisen_parameter": null, "slope_cm-1_per_GPa": null, "kinetic_energy_and_motion": "Ge 53%, Ca 47%"}, {"frequency_cm-1": 216, "symmetry": "A2g", "allowed_in": "neither Raman nor infrared", "gruneisen_parameter": null, "slope_cm-1_per_GPa": null, "kinetic_energy_and_motion": "Ge 68%, Ca 18%; stretches Ge–Ge and Ir–Ge"}, {"frequency_cm-1": 223, "symmetry": "T1u", "allowed_in": "infrared", "gruneisen_parameter": null, "slope_cm-1_per_GPa": null, "kinetic_energy_and_motion": "Ge 69%, Ca 24%; stretches Ge–Ge"}, {"frequency_cm-1": 225, "symmetry": "Eg", "allowed_in": "Raman", "gruneisen_parameter": null, "slope_cm-1_per_GPa": null, "kinetic_energy_and_motion": "Ge 84%; stretches Ge–Ge"}, {"frequency_cm-1": 229, "symmetry": "T1g", "allowed_in": "neither Raman nor infrared", "gruneisen_parameter": null, "slope_cm-1_per_GPa": null, "kinetic_energy_and_motion": "Ge 65%, Ir 20%, Ca 15%; stretches Ir–Ge"}, {"frequency_cm-1": 230, "symmetry": "T2g", "allowed_in": "Raman", "gruneisen_parameter": null, "slope_cm-1_per_GPa": null, "kinetic_energy_and_motion": "Ge 79%, Ir 21%; stretches Ir–Ge"}, {"frequency_cm-1": 233, "symmetry": "T2u", "allowed_in": "neither Raman nor infrared", "gruneisen_parameter": null, "slope_cm-1_per_GPa": null, "kinetic_energy_and_motion": "Ge 97%; stretches Ir–Ge"}, {"frequency_cm-1": 233, "symmetry": "A2u", "allowed_in": "neither Raman nor infrared", "gruneisen_parameter": null, "slope_cm-1_per_GPa": null, "kinetic_energy_and_motion": "Ge 77%, Ir 23%; stretches Ir–Ge"}, {"frequency_cm-1": 235, "symmetry": "Eu", "allowed_in": "neither Raman nor infrared", "gruneisen_parameter": null, "slope_cm-1_per_GPa": null, "kinetic_energy_and_motion": "Ge 82%, Ir 18%; stretches Ir–Ge"}, {"frequency_cm-1": 238, "symmetry": "T1g", "allowed_in": "neither Raman nor infrared", "gruneisen_parameter": null, "slope_cm-1_per_GPa": null, "kinetic_energy_and_motion": "Ge 68%, Ca 20%; stretches Ir–Ge"}, {"frequency_cm-1": 239, "symmetry": "T1u", "allowed_in": "infrared", "gruneisen_parameter": null, "slope_cm-1_per_GPa": null, "kinetic_energy_and_motion": "Ge 69%, Ir 19%; stretches Ir–Ge"}, {"frequency_cm-1": 260, "symmetry": "T2g", "allowed_in": "Raman", "gruneisen_parameter": null, "slope_cm-1_per_GPa": null, "kinetic_energy_and_motion": "Ge 80%, Ca 19%; stretches Ir–Ge"}, {"frequency_cm-1": 270, "symmetry": "A1u", "allowed_in": "neither Raman nor infrared", "gruneisen_parameter": null, "slope_cm-1_per_GPa": null, "kinetic_energy_and_motion": "Ge 100%; stretches Ir–Ge"}], "bulk_modulus_GPa": 107}, "structure": {"cell": {"a": 9.043}, "sites": [["Ca", "6c", 0.25, 0, 0.5], ["Ir", "8e", 0.25, 0.25, 0.25], ["Ge", "2a", 0, 0, 0], ["Ge", "24k", 0, 0.1418, 0.2948]], "relaxed_in": "r²SCAN", "starting_structure": "a calculated one from the Materials Project"}, "ground_state": {"method": "r²SCAN", "program": "dft", "energy_above_hull_meV_per_atom": 35, "magnetic_order": "none"}, "notes_on_the_results": {"notes": ["If it's really a metal, free electrons largely hide the infrared lines.", "An imaginary frequency means that in r²SCAN the crystal would distort along that vibration. Moving the atoms along the vibration at 74i cm⁻¹ would lower the space group to P-4m2, R32 or Ama2, or further, depending on how its components are combined.", "No shift counts as a value, since the structure is unstable as calculated.", "Its harmonic spectrum, by frozen waves, has a mode of 98i cm⁻¹ at M, so the crystal may distort at 0 K, and all of this is for the undistorted structure."]}, "run_times": {"this_property": ["r²SCAN relaxation in a fixed cell, 3 runs (40 atoms, 128 k-points, 4 steps): 53 to 65 s each on 16 vCPUs (Intel Xeon), summing to 2.9 min.", "r²SCAN DFPT Γ-point phonons with their ground state, 3 runs (40 atoms, 128 k-points): 73 to 86 min each on 32 vCPUs (Intel Xeon), summing to 4.0 h.", "Together these used 127 vCPU-hours."]}}